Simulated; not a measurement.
{"formula": "LaIrAl2", "space_group": "Cmcm", "property": "Bader charges", "method": {"name": "r²SCAN, with Bader's analysis of the density", "program": "our DFT code", "known_error": "In our tests on over 100 crystals, our DFT code's and VASP's mean charges of an element differed by 0.01 e in the median, and by about 0.3 e at most, in perchlorates, where our DFT code's match a calculation with all the electrons."}, "notes": ["A Bader charge is not an oxidation state: in a salt it's usually smaller, and in an alloy it also counts how the atoms share the space.", "Our own script averages the atoms' charges, and gives any maximum of the density on a bond between two like atoms of a non-metal or metalloid to those atoms.", "Electrons between the atoms, as in an electride, count as an atom's unless the density has a maximum there.", "The values leave out spin–orbit coupling."], "structure": {"cell": {"a": 4.236, "b": 10.854, "c": 7.287}, "sites": [["La", "4c", 0, 0.0547, 0.25], ["Ir", "4c", 0, 0.7855, 0.25], ["Al", "8f", 0, 0.327, 0.0586]], "relaxed_in": "r²SCAN", "starting_structure": "a calculated one from the Alexandria database"}, "values": {"mean_charges_e": {"La": 1.42, "Ir": -4.02, "Al": 1.3}, "mean_basin_volumes_Å3": {"La": 23.1, "Ir": 36.3, "Al": 12.2}}, "ground_state": {"method": "r²SCAN", "program": "our DFT code", "energy_above_hull_meV_per_atom": 0, "magnetic_order": "none"}, "run_times": {"this_property": ["Our DFT code, r²SCAN single point with Bader charges (8 atoms, 540 k-points): 27 s on 4 vCPUs (AMD EPYC)."]}}